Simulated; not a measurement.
{"formula": "ErLu2N3", "space_group": "P-3m1", "property": "band gap", "method": {"name": "HSE06, without phonons or spin–orbit coupling", "program": "our DFT code", "known_error": "In our tests on six semiconductors with 4f electrons in the core, HSE06's gap was narrower than the measured one, mostly an edge of absorption, by 0.35 eV on average and by up to 0.6."}, "notes": ["Real 4f levels can lie within the gap, and absorb light below it.", "The remaining notes are on the crystal's structure and ground state.", "Er is calculated as trivalent, with its 4f electrons held in the core, so their moment and levels are left out. Its PAW file is pslibrary's, regenerated with an added f projector that was set by agreement with VASP."], "values": {"band_gap_eV": 0.88, "gap_type": "indirect", "valence_top_at": "Γ", "conduction_bottom_at": "M", "least_direct_gap_eV": 1.54, "least_direct_gap_at": "M"}, "structure": {"cell": {"a": 3.369, "c": 8.251}, "sites": [["Er", "1a", 0, 0, 0], ["Lu", "2d", "1/3", "2/3", 0.3347], ["N", "1b", 0, 0, 0.5], ["N", "2d", "1/3", "2/3", 0.8306]], "relaxed_in": "r²SCAN", "starting_structure": "a calculated one from the Open Quantum Materials Database"}, "ground_state": {"method": "r²SCAN", "program": "our DFT code", "energy_above_hull_meV_per_atom": 2, "band_gap_eV": 0.28, "magnetic_order_without_4f_moments": "none"}, "run_times": {"this_property": ["Our DFT code, HSE06 single point with band energies (6 atoms, 243 k-points, bands at 1 k-point): 63 s on 16 vCPUs (Intel Xeon)."]}}